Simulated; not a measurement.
{"formula": "Y2Rh3Sb", "space_group": "P6_3/mmc", "property": "band gap", "method": {"name": "HSE06, without phonons or spin–orbit coupling, but for the values that name the coupling", "program": "dft", "known_error": "In our tests HSE06 closed several narrow gaps, of up to 0.3 eV, and an optical one of 0.75 eV. A zero can also be false where the real crystal has a lower symmetry."}, "structure": {"cell": {"a": 5.602, "c": 8.326}, "sites": [["Y", "4f", "1/3", "2/3", 0.0625], ["Rh", "6h", 0.8269, 0.6538, 0.25], ["Sb", "2a", 0, 0, 0]], "relaxed_in": "r²SCAN", "starting_structure": "a calculated one from the Alexandria database"}, "values": {"band_gap_eV": 0.0, "band_gap_with_spin_orbit_eV": 0.0}, "ground_state": {"method": "r²SCAN", "program": "dft", "energy_above_hull_meV_per_atom": 36, "band_gap_eV": 0.0, "band_gap_with_spin_orbit_eV": 0.0, "magnetic_order": "none"}, "notes_on_the_results": {"notes": ["When HSE06 is made self-consistent with spin–orbit coupling, there is still no gap."]}, "run_times": {"this_property": ["HSE06 single point with band energies (12 atoms, 100 k-points, bands at 13 k-points): 70 s on 16 vCPUs (AMD EPYC).", "r²SCAN+SOC single point with band energies (12 atoms, 144 k-points, with a search for the band edges over many further k-points): 24 s on 16 vCPUs (AMD EPYC).", "HSE06+SOC single point with band energies (12 atoms, 100 k-points, bands at 4 k-points): 5.0 min on 32 vCPUs (AMD EPYC).", "Together these used 3.1 vCPU-hours."]}}